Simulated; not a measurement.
{"formula": "SrCu2GeSi", "space_group": "I4mm", "property": "orbital make-up of the electronic states", "method": {"name": "r²SCAN, with Löwdin's projections of the states", "program": "our DFT code", "known_error": "In our tests on 61 crystals, our DFT code and VASP agreed within 0.05 eV on a centre and 1 point on a share nine times in ten, but another choice of orbitals often changes a share by 10 to 60% of itself, and typically moves a centre by 0.1 eV, or by 0.3 for an early metal's d and 0.7 for a metal's p."}, "notes": ["Our DFT code projects the states on free atoms' orbitals, made orthogonal by Löwdin's method, and our own script averages over energy, so counts and shares are approximate.", "A shell's centre is the mean energy of the middle 80% of its filled states, over all its element's atoms, and its marks are the means around their 10% and 90% points. Its count includes its share of the bonds, so a formally empty shell has one too.", "Energies are from the Fermi level, and states are counted down to −12 eV, or −17 for Ge 4s, Ge 4p and Si 3p. A shell may have gaps between its marks, so its centre is a mean and needn't be a level. Weight in a distant band can pull a mark far out, and the centre too.", "Densities of states are of both spins, and are converged to about 5%, except beside narrow peaks and in dips. Those at the Fermi level are averaged over about 0.1 eV, so beside a steep edge they take in its tail.", "The rest of the states lies in shells that aren't named, such as most elements' outer s, or in no orbital, as between the atoms. Most metals' empty p shells aren't projected on, so their neighbours' counts and shares take in part of that weight.", "The empty d shell of Sr is projected on for the shares, and not for the counts.", "The d shell of Sr is wide enough to take in part of the neighbours' states, so its weight at the Fermi level can be too high."], "values": {"filled_shells": {"Cu 3d": {"electrons_per_atom": 9.7, "centre_eV": -3.35, "lower_mark_eV": -4.2, "upper_mark_eV": -2.3}, "Ge 4s": {"electrons_per_atom": 1.6, "centre_eV": -8.67, "lower_mark_eV": -10.2, "upper_mark_eV": -3.0}, "Ge 4p": {"electrons_per_atom": 3.5, "centre_eV": -2.8, "lower_mark_eV": -5.8, "upper_mark_eV": -0.6}, "Si 3p": {"electrons_per_atom": 3.4, "centre_eV": -2.91, "lower_mark_eV": -5.8, "upper_mark_eV": -0.6}}, "states_at_the_fermi_level_per_eV_per_atom": 0.31, "mean_states_per_eV_per_atom_in_ranges_from_the_fermi_level": {"−1.5 to 0 eV": 0.48, "−0.3 to 0 eV": 0.32, "0 to 0.3 eV": 0.31, "0 to 1.5 eV": 0.23}, "shares_at_the_fermi_level_percent": {"Ge 4p": 27, "Si 3p": 24, "Sr 4d": 19, "Cu 3d": 16, "Ge 4s": 2, "the rest": 12}, "states_at_the_fermi_level_per_eV_per_atom_of_its_element": {"Sr 4d": 0.29, "Cu 3d": 0.12, "Ge 4s": 0.036, "Ge 4p": 0.42, "Si 3p": 0.37}}, "structure": {"cell": {"a": 4.21, "c": 10.047}, "sites": [["Sr", "2a", 0, 0, 0], ["Cu", "4b", 0, 0.5, 0.2464], ["Ge", "2a", 0, 0, 0.3778], ["Si", "2a", 0, 0, 0.6295]], "relaxed_in": "r²SCAN", "starting_structure": "a calculated one from the Open Quantum Materials Database"}, "ground_state": {"method": "r²SCAN", "program": "our DFT code", "energy_above_hull_meV_per_atom": 29, "magnetic_order": "none"}, "notes_on_the_results": {"notes": ["Within 1.5 eV of the Fermi level the density of states, per eV and atom and averaged over about 0.1 eV, is highest (0.60) at −1.10 eV. It stays above half of that from −2.23 to +0.33 eV, which reaches beyond those 1.5 eV. Within 1.5 eV of the Fermi level it is lowest (0.11) at +1.45 eV."]}, "run_times": {"this_property": ["Our DFT code, r²SCAN single point with density of states, 2 runs (5 atoms, 9×9×9 k-mesh, 17×17×17 k-mesh for the density of states): 47 to 50 s each on 4 vCPUs (AMD EPYC).", "Of these, the runs added for the analysis of the shells (methods run: r²SCAN) used 3.1 vCPU-minutes.", "Of these, the runs added for the analysis of the Fermi level (methods run: r²SCAN) used 3.3 vCPU-minutes.", "A calculation may also rest on runs that weren't added for it."]}}